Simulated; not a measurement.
{"formula": "Mn(C4H5N3)(SO4)·6H2O", "space_group": "P-1", "property": "a calculation that gave no result", "of": {"calculation": "magnetocrystalline anisotropy", "settings": {"functional": "r2SCAN", "self-consistent": false}}, "method": {"name": "magnetocrystalline anisotropy, for the crystal as relaxed in r²SCAN+U+rVV10 (U = 1.7 eV on Mn)", "program": "dft"}, "notes": ["The remaining notes are on the crystal's structure and ground state.", "In our tests on oxides of divalent Mn or Ni, the gap in r²SCAN with a U was mostly too narrow, by up to 1.8 eV.", "r²SCAN+U+rVV10 can choose the wrong magnetic order, or give one to a crystal that really has none."], "caution": "The crystal's structure or ground state is in some doubt; see the notes after the results.", "structure": {"cell": {"a": 6.518, "b": 8.409, "c": 12.877, "alpha": 76.02, "beta": 78.75, "gamma": 79.81}, "sites": [["N", "2i", 0.1655, 0.2346, 0.5011], ["N", "2i", 0.2181, 0.8446, 0.6931], ["N", "2i", 0.289, 0.9, 0.5054], ["H", "2i", 0.0741, 0.3286, 0.9266], ["H", "2i", 0.095, 0.5422, 0.27], ["H", "2i", 0.1008, 0.1706, 0.6679], ["H", "2i", 0.1621, 0.6676, 0.0855], ["H", "2i", 0.1526, 0.4747, 0.6908], ["H", "2i", 0.1772, 0.8862, 0.7627], ["H", "2i", 0.2186, 0.1141, 0.1271], ["H", "2i", 0.2492, 0.9213, 0.162], ["H", "2i", 0.2432, 0.2707, 0.3331], ["H", "2i", 0.2856, 0.7256, 0.6954], ["H", "2i", 0.3091, 0.7009, 0.4839], ["H", "2i", 0.3489, 0.9664, 0.3387], ["H", "2i", 0.3723, 0.0766, 0.855], ["H", "2i", 0.3646, 0.3227, 0.019], ["H", "2i", 0.3757, 0.3572, 0.1307], ["H", "2i", 0.4164, 0.5623, 0.4159], ["H", "2i", 0.4041, 0.8839, 0.899], ["Mn", "1a", 0, 0, 0], ["Mn", "1g", 0, 0.5, 0.5], ["C", "2i", 0.1595, 0.1253, 0.5941], ["C", "2i", 0.2241, 0.9542, 0.5982], ["C", "2i", 0.2371, 0.1801, 0.4087], ["C", "2i", 0.2959, 0.0132, 0.4125], ["O", "2i", 0.0233, 0.4559, 0.6704], ["O", "2i", 0.0479, 0.7323, 0.048], ["O", "2i", 0.1475, 0.0165, 0.1362], ["O", "2i", 0.2949, 0.5938, 0.4679], ["O", "2i", 0.2955, 0.9819, 0.8884], ["O", "2i", 0.3068, 0.4129, 0.8948], ["O", "2i", 0.3325, 0.5402, 0.1773], ["O", "2i", 0.3848, 0.2664, 0.0936], ["O", "2i", 0.4114, 0.4986, 0.7017], ["O", "2i", 0.4594, 0.7772, 0.2061], ["S", "2i", 0.4802, 0.3974, 0.8032]], "relaxed_in": "r²SCAN+U+rVV10 (U = 1.7 eV on Mn)", "starting_structure": "a measured one from the Crystallography Open Database"}, "ground_state": {"method": "r²SCAN+U+rVV10", "program": "dft", "energy_above_hull_meV_per_atom": 101, "magnetic_order": "ferromagnetic", "kind_of_order_is_decided_in_this_method": false}, "notes_on_the_results": {"notes": ["The anisotropy is not settled, since second variation comes out unstable, and self-consistent runs alone aren't made for an order of so low a symmetry. The finest k-mesh has 18 points, with a smearing of 0.05 eV. An unstable response may be the method's fault, or the calculated collinear order may be no minimum.", "The remaining notes are on the crystal's structure and ground state.", "The magnetic order is undecided, since the lowest states are too close to rank with confidence."]}, "run_times": {"this_calculation": ["r²SCAN single point with force-theorem magnetic anisotropy, stopped by an error, 2 runs (72 atoms, 18 k-points, spin-polarised): 3.5 to 3.7 min each on 16 vCPUs (Intel Xeon).", "r²SCAN single point with force-theorem magnetic anisotropy, stopped by an error (72 atoms, 18 k-points, spin-polarised): 2.4 min on 32 vCPUs (Intel Xeon).", "r²SCAN single point (72 atoms, 18 k-points, spin-polarised): 35 s on 16 vCPUs (AMD EPYC).", "pymatgen, Ewald sums of magnetic dipoles: 1 s on 4 vCPUs (Intel Xeon).", "Together these used 3.4 vCPU-hours."]}}